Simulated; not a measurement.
{"formula": "KLiBiCl5", "space_group": "C2/c", "property": "electric field gradients and quadrupole couplings", "method": {"name": "r²SCAN+rVV10", "program": "dft", "known_error": "In our tests on 74 crystals, 83 quadrupole couplings of various elements lay typically 10% from the measured ones, and within 25% four times in five, though small ones can be far off."}, "notes": ["The gradients are for atoms at rest. Vzz is the tensor's principal value of largest size. A coupling is the size of eQVzz/h, for the isotope's tabulated quadrupole moment Q (Stone, IAEA, INDC(NDS)-0833, 2021, and for Bi arXiv:2503.19488). A site's number counts its element's sites in the structure's order. The gradients are calculated with harder PAW data than usual, which can change the gradients at elements other than Bi by about a tenth.", "Spin–orbit coupling is left out, which can move the gradients at and beside Bi. In our tests it moved some heavy elements' by next to nothing, and Bi's in Bi₂Se₃ by over half.", "The remaining notes are on the crystal's structure and ground state.", "Without spin–orbit coupling, the gap in r²SCAN+rVV10 of a compound of Pb, Bi or Po can be far wider than the real one, as it is in PbTe and Bi₂Te₃.", "With spin–orbit coupling a gap in r²SCAN+rVV10 is usually too narrow, so it needn't be nearer the real one than the gap without."], "caution": "Some of these results are doubtful; see the notes after them.", "structure": {"cell": {"a": 8.552, "b": 11.908, "c": 9.695, "beta": 111.55}, "sites": [["K", "4e", 0, 0.3636, 0.25], ["Li", "4e", 0, 0.6884, 0.25], ["Bi", "4a", 0, 0, 0], ["Cl", "4e", 0, 0.1016, 0.25], ["Cl", "8f", 0.1268, 0.1999, 0.6234], ["Cl", "8f", 0.1801, 0.4297, 0.9453]], "relaxed_in": "r²SCAN+rVV10", "starting_structure": "a calculated one from the Alexandria database"}, "values": {"sites": {"K": {"Vzz_1e21_V_per_m2": 2.12, "asymmetry": 0.49, "isotope": "39K", "quadrupole_coupling_size_MHz": 3.09, "highest_NQR_line_MHz": 1.61}, "Li": {"Vzz_1e21_V_per_m2": 0.031, "asymmetry": 0.62, "isotope": "7Li", "quadrupole_coupling_size_MHz": 0.03, "highest_NQR_line_MHz": 0.016}, "Bi": {"Vzz_1e21_V_per_m2": 13.4, "asymmetry": 0.18, "Vzz_axis": "at 12° to its shortest bond (to Cl)", "isotope": "209Bi", "quadrupole_coupling_size_MHz": 136, "highest_NQR_line_MHz": 22.7}, "Cl1": {"Vzz_1e21_V_per_m2": 10.6, "asymmetry": 0.81, "isotope": "35Cl", "quadrupole_coupling_size_MHz": 21.0, "highest_NQR_line_MHz": 11.6}, "Cl2": {"Vzz_1e21_V_per_m2": 9.31, "asymmetry": 0.12, "isotope": "35Cl", "quadrupole_coupling_size_MHz": 18.4, "highest_NQR_line_MHz": 9.21}, "Cl3": {"Vzz_1e21_V_per_m2": 9.37, "asymmetry": 0.22, "isotope": "35Cl", "quadrupole_coupling_size_MHz": 18.5, "highest_NQR_line_MHz": 9.33}}}, "ground_state": {"method": "r²SCAN+rVV10", "program": "dft", "energy_above_hull_meV_per_atom": 42, "magnetic_order": "none"}, "notes_on_the_results": {"notes": ["By Löwdin's projections, Bi's p orbital along the axis of Vzz holds 0.58 electrons, and the two across it 0.61 each on average. These counts move charge from anions to cations, so they compare only between sites with like neighbours, and to about 0.03 electron. In our tests an imbalance of under 0.2 electron followed the gradient poorly.", "Where the asymmetry is near 1, Vzz's sign and axis say little."]}, "run_times": {"this_property": ["r²SCAN+rVV10 single point with electric field gradients (16 atoms, 100 k-points, 800 eV cutoff): 19 s on 16 vCPUs (AMD EPYC).", "r²SCAN+rVV10 single point (16 atoms, 100 k-points): 12 s on 16 vCPUs (Intel Xeon).", "Together these used 8.3 vCPU-minutes."]}}